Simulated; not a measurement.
{"formula": "Sr8Co8O23", "space_group": "Fmm2", "property": "orbital make-up of the electronic states", "method": {"name": "r²SCAN+U (U = 2.3 eV on Co), with Löwdin's projections of the states", "program": "our DFT code", "known_error": "In our tests on eleven compounds of Cr to Ni, VASP's U, which acts on other orbitals than our DFT code's, gave the d states 1 to 9 points more of the valence edge, in one made the lowest empty state another band's, and moved the d states' centre up by up to 0.4 eV and the anion's p down by up to 0.6 in the five where those were compared, while another choice of orbitals often changes a share by 10 to 60% of itself."}, "notes": ["Our DFT code projects the states on free atoms' orbitals, made orthogonal by Löwdin's method, and our own script averages over energy, so counts and shares are approximate.", "A shell's centre is the mean energy of the middle 80% of its filled states, over all its element's atoms, and its marks are the means around their 10% and 90% points. Its count includes its share of the bonds, so a formally empty shell has one too.", "What a shell has below the lowest energy that is counted, as in the 2s bands of N, O and F, is left out, so its count can be short.", "Energies are from the Fermi level, and states are counted down to −12 eV. A shell may have gaps between its marks, so its centre is a mean and needn't be a level. Weight in a distant band can pull a mark far out, and the centre too.", "The U lowers the filled states of the shell that it acts on and raises the empty ones, so these figures depend on its size.", "Densities of states are of both spins, and are converged to about 5%, except beside narrow peaks and in dips. Those at the Fermi level are averaged over about 0.1 eV, so beside a steep edge they take in its tail.", "The rest of the states lies in shells that aren't named, such as most elements' outer s, or in no orbital, as between the atoms. Most metals' empty p shells aren't projected on, so their neighbours' counts and shares take in part of that weight.", "The empty d shell of Sr is projected on for the shares, and not for the counts.", "The d shell of Sr is wide enough to take in part of the neighbours' states, so its weight at the Fermi level can be too high.", "The remaining notes are on the crystal's structure and ground state.", "r²SCAN+U can choose the wrong magnetic order, or give one to a crystal that really has none.", "With a U, an order of the d orbitals can distort a crystal far more than it really does."], "caution": "The crystal's structure or ground state is in some doubt; see the notes after the results.", "values": {"filled_shells": {"Co 3d": {"electrons_per_atom": 6.8, "centre_eV": -5.07, "lower_mark_eV": -7.0, "upper_mark_eV": -1.6}, "O 2p": {"electrons_per_atom": 5.1, "centre_eV": -2.55, "lower_mark_eV": -5.6, "upper_mark_eV": -0.7}}, "states_at_the_fermi_level_per_eV_per_atom": 0.087, "mean_states_per_eV_per_atom_in_ranges_from_the_fermi_level": {"−1.5 to 0 eV": 0.77, "−0.3 to 0 eV": 0.24, "0 to 0.3 eV": 0.065, "0 to 1.5 eV": 0.31}, "shares_at_the_fermi_level_percent": {"O 2p": 70, "Co 3d": 24, "Sr 4d": 1, "the rest": 4}, "states_at_the_fermi_level_per_eV_per_atom_of_its_element": {"Sr 4d": 0.003, "Co 3d": 0.1, "O 2p": 0.1}}, "structure": {"cell": {"a": 15.398, "b": 15.497, "c": 7.647}, "sites": [["Sr", "16e", 0.1236, 0.1242, 0], ["Sr", "16e", 0.1279, 0.1294, 0.4988], ["Co", "4a", 0, 0, 0.2487], ["Co", "4a", 0, 0, 0.7526], ["Co", "8b", 0.25, 0.25, 0.2492], ["Co", "8c", 0, 0.2479, 0.2472], ["Co", "8d", 0.2494, 0, 0.2514], ["O", "4a", 0, 0, 0], ["O", "8b", 0.25, 0.25, 0.4993], ["O", "8c", 0, 0.1143, 0.7066], ["O", "8c", 0, 0.1213, 0.2746], ["O", "8c", 0, 0.2339, 0.9966], ["O", "8d", 0.1131, 0, 0.2937], ["O", "8d", 0.1159, 0, 0.7283], ["O", "8d", 0.2336, 0, 0.0018], ["O", "16e", 0.1191, 0.2471, 0.7488], ["O", "16e", 0.2482, 0.1185, 0.2497]], "relaxed_in": "r²SCAN+U (U = 2.3 eV on Co)", "starting_structure": "a calculated one from the Materials Project"}, "ground_state": {"method": "r²SCAN+U", "program": "our DFT code", "energy_above_hull_meV_per_atom": 57, "magnetic_order": "ferrimagnetic", "kind_of_order_is_decided_in_this_method": false}, "notes_on_the_results": {"notes": ["Within 1.5 eV of the Fermi level the density of states, per eV and atom and averaged over about 0.1 eV, is highest (1.22) at −1.35 eV. It stays above half of that from −2.43 to −0.38 eV, which reaches beyond those 1.5 eV. Within 1.5 eV of the Fermi level it is lowest (0.025) at +0.45 eV.", "The remaining notes are on the crystal's structure and ground state.", "The crystal's structure is within 0.1 Å of space group I-42m.", "The crystal's relaxation began in space group I4/mmm with 39 atoms in the primitive cell, and didn't keep that symmetry.", "The magnetic order is undecided, since the lowest states are too close to rank with confidence.", "Against the structure on which the magnetic orders were first compared, the lowest one's relaxation shifts atoms by up to 0.13 Å.", "The electrons with a U may settle in several states, and this is the lowest that a search found in this cell.", "The crystal comes out as a metal with its U, which suits insulators: a U favours moments, and an order of charges or orbitals that would open a gap can be missed."]}, "run_times": {"this_property": ["Our DFT code, r²SCAN+U single point with density of states, 2 runs (39 atoms, 6×6×6 k-mesh, 11×11×11 k-mesh for the density of states, spin-polarised): 34 min each on 16 vCPUs (AMD EPYC).", "Of these, the runs added for the analysis of the shells (methods run: r²SCAN+U) used 9.1 vCPU-hours.", "Of these, the runs added for the analysis of the Fermi level (methods run: r²SCAN+U) used 9.1 vCPU-hours.", "A calculation may also rest on runs that weren't added for it."]}}